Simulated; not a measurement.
{"fragment": "NH3", "formula": "H3N", "covered_by": "Br*, 7 in the cell, or 6.2 a nm²", "face": "Mo(110)", "about": "Part of a network of reactions for the thermal atomic layer deposition of Mo on itself. The slab was cut from the crystal at rev-vdW-DF2's lattice (a = 3.149 Å), and is 6.7 Å thick, with its lowest 50% of atoms held. In rev-vdW-DF2's tests of this slab with Cl, CO and an adatom, a finer k-mesh than the energies' moved an energy of adsorption by up to 0.03 eV (1.5%), a wider cell (where the site was the same) by 0.02 eV (0.8%), and more held layers by 0.02 eV (0.9%), where the percentages are of those energies' mean size. ", "method": "Plane-wave PAW DFT in our DFT code. rev-vdW-DF2 made the structures and vibrations, from starts that learned potentials proposed, and r²SCAN+rVV10, optB88-vdW and RPBE are single points on those structures. optB88-vdW is close kin to rev-vdW-DF2, so their agreement shows little. RPBE has no dispersion, so it binds large fragments too weakly, to the slab and to each other. A star marks what is adsorbed. Energies are electronic, with no zero-point energy unless they say so. PET-MAD ran with D3 dispersion. The slab is Mo64, with its lowest 32 atoms held, in a cell of 1.12 nm² by 22.5 Å, with a dipole correction. Its k-mesh is 2×2 shifted for structures and 3×3 for energies, which are extrapolated from a Gaussian smearing of 0.2 eV. Each energy had a search for lower electronic states. rev-vdW-DF2's also tested for a magnet, and the other methods have spin only where it found one. In a bond or a structure the slab's atoms are marked (s) and the layer's (l), and z is from the slab's highest atom under the layer alone. Atoms count as bonded within 1.22 times the sum of their covalent radii plus 0.1 Å, and hollows of different stacking aren't told apart. Wavenumbers are with the slab held still, so by the reduced mass the stretch of a bond to one of its atoms is too low, by up to about half where that atom is much the lighter. The layer is held still too, so the stretch of a heavy atom's bond to one of its light atoms can be several times too low. The layer's copies are spectators, and whatever the equation names is added to them. Every structure has that same count, which stay whole on the slab but are arranged anew, and its energy is taken against the layer alone, as its own search arranged it, which needn't be the lowest way. What is added can squeeze the spectators into the rest of a small cell, which can cost more than on a wide face at this coverage. Only a metal atom that is added, bare or in a complex, may bond to spectators, and not if one of its ligands is their like. Any other bond to one counts as another species, and so as another step. Whether such a layer would form, or last at a process's temperature, isn't tested here.", "the_layer_alone_in_rev-vdW-DF2": {"copies_by_their_bonds": {"Br to 3 Mo": 6, "Br to 4 Mo": 1}}, "known_errors": ["Against 9 binding energies of H, O and small molecules on Ru, Rh and Ir, derived from measurements, the mean absolute error was 0.33 eV (29% of the mean size) in rev-vdW-DF2, 0.49 (43%) in r²SCAN+rVV10, 0.33 (29%) in optB88-vdW and 0.29 (25%) in RPBE. In rev-vdW-DF2, all of them were too strong. RPBE's error is mostly that of NH₃ and two alkanes, which it binds too weakly or not at all. In rev-vdW-DF2, 7 differences between them of over 0.2 eV (0.61 on average) were 25% off, and 100% had the right sign. So rev-vdW-DF2 missed our pass mark (0.2 eV and 25%, with differences under 50% off and 85% right in sign). Trends between faces are barely tested. No measured case had a halogen, a precursor or a large ligand, or was on Mo or a compound.", "That check is of clean faces. Among spectators only two values were checked, water's binding among O on Ru and CO's barrier to burning among O on Rh (with 0.44 of a layer, against the measured 0.5), and the mean absolute error was 0.18 eV (20% of the mean size) in rev-vdW-DF2, 0.33 (37%) in r²SCAN+rVV10, 0.18 (21%) in optB88-vdW and 0.27 (30%) in RPBE. These are too few for a pass.", "A lower arrangement may exist. A fragment that is no step's reactant has seldom had such a start.", "Of 161 random states and tops on covered faces, a search twice as long from another seed found one lower by over 0.1 eV for 29 (18%), by 1.12 eV at most, and only a higher one for 25. It found one for 1 of the 2 that had none.", "In 14 random cases with no spin in the narrower cells, VASP's r²SCAN+rVV10 gave the saddles' heights over their two ends within 0.008 eV of this program's on average (1.0% of their mean size), and 0.04 eV at worst."], "search": "The learned potential PET-MAD relaxed 72 starts, and then 32 changes to the lowest. Another learned potential relaxed the lowest again. DFT relaxed 3 of the proposed structures.", "reaction": "NH3(g) → NH3*", "its_energy_eV": {"covered": {"rev-vdW-DF2": -1.12, "r²SCAN+rVV10": -1.21, "optB88-vdW": -1.16, "RPBE": -0.53, "range": "0.68 eV, 68% of their mean size (0.09 eV without RPBE)", "signs": "agree"}, "clean": {"rev-vdW-DF2": -1.12, "r²SCAN+rVV10": -1.21, "optB88-vdW": -1.12, "RPBE": -0.67}}, "rise_from_the_clean_face_eV": {"rev-vdW-DF2": 0.0, "r²SCAN+rVV10": 0.0, "optB88-vdW": -0.04, "RPBE": 0.13, "range": "0.17 eV, of values near zero (0.04 eV without RPBE)", "signs": "differ, but only by RPBE's"}, "in_rev-vdW-DF2": {"bonded": "N to 1 Mo", "bonded_on_the_clean_face": "N to 1 Mo", "bonds_to_the_slab_Å": {"N1–Mo(s)": [2.3]}, "own_bonds_Å": {"N1–H2": 1.02, "N1–H3": 1.03, "N1–H4": 1.03}, "bader_charge_e": 0.07, "bader_charges_e": {"N1": -1.08, "H2": 0.38, "H3": 0.38, "H4": 0.38}, "work_function_eV": {"the_layer_alone": 4.38, "with_it": 4.08}, "wavenumbers_cm-1": "130 144 170 323 559 596 1169 1570 1579 3289 3387 3416", "to_the_nearest_spectators_Å": ["H3–Br(l) 2.64", "H4–Br(l) 2.64", "N1–Br(l) 3.42"], "structure_Å": "N1 0.00 0.00 2.21; H2 0.79 -0.58 2.50; H3 -0.85 -0.40 2.61; H4 0.13 0.94 2.61; Mo(s) -0.11 0.08 -0.08; Br(l) -3.07 -1.74 2.08; Br(l) 0.62 3.47 2.08; Br(l) -2.79 1.97 2.02"}, "run_times": ["a search for a fragment's layers with the learned potential PET-MAD (78 atoms): 1,186 s on 16 vCPUs (AMD EPYC).", "anneals by molecular dynamics, and relaxations with a learned potential, and not DFT (71 atoms): 87 s on one shared H100.", "relaxations with a learned potential, and not DFT, 2 runs (71 to 75 atoms): 1 to 2 s each on one shared H100.", "rev-vdW-DF2 relaxation of a slab in our DFT code, 7 runs (71 to 75 atoms): 37 to 192 s each on 16 vCPUs (AMD EPYC, Intel Xeon).", "rev-vdW-DF2 single point on a slab in our DFT code, with a search for lower electronic states, 3 runs (71 to 75 atoms): 21 to 300 s each on 16 vCPUs (AMD EPYC).", "a search for a fragment's poses with the learned potential PET-MAD (68 atoms): 48 s on 16 vCPUs (AMD EPYC).", "a search for a fragment's poses among spectators with the learned potential PET-MAD (75 atoms): 145 s on 16 vCPUs (Intel Xeon).", "r²SCAN+rVV10 single point on a slab in our DFT code, with a search for lower electronic states, 2 runs (71 to 75 atoms): 111 to 138 s each on 16 vCPUs (AMD EPYC).", "optB88-vdW single point on a slab in our DFT code, with a search for lower electronic states, 2 runs (71 to 75 atoms): 43 to 49 s each on 16 vCPUs (AMD EPYC).", "RPBE single point on a slab in our DFT code, with a search for lower electronic states, 2 runs (71 to 75 atoms): 32 to 45 s each on 16 vCPUs (AMD EPYC).", "rev-vdW-DF2 force constants of an adsorbate by finite differences in our DFT code (75 atoms): 361 s on 16 vCPUs (AMD EPYC)."]}